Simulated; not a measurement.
{"material": "amorphous SiO₂/largely crystalline HfO₂ with an oxide layer of 75% Ti and 25% Ge", "family": "dipole layers between amorphous silica and largely crystalline hafnia", "design": {"dopant": "Ti", "codopant": "Ge", "share": 25}, "added_cations_1e14_per_cm2": {"Ge": 1.81, "Ti": 5.44}, "method": "Learned potentials made this structure. NEP89 quenched the two films, and PET-MAD relaxed them, and then, with every mass set to 25 u, melted the middle of the stack at 5000 K, held it at 3200 K for 4.5 ps, cooled it to 1400 K in 9 ps and then to 100 K, and relaxed it. r²SCAN at 500 eV (PAW, Γ point, dipole correction) then relaxed it for up to 12 steps, towards 0.12 eV/Å. Atoms tagged 0 stayed where the potentials put them, and those tagged 2 moved as one body. The undoped stacks' and crystalline oxides' values were calculated beforehand in the DFT code, with the same PAW files. A threshold shift is the vacuum step of a blank, which is the same stack with a layer of HfO₂, less this stack's.", "check_against_measurements": "This method missed its check: for six elements, differences between mean shifts were 0.32 V off, where 0.25 was allowed and predicting no change gives 0.44. That supports a large change's direction, and not its size. The other quantities are unchecked. No measured shift was compared for Ge. Measured with Ti alone, in other stacks: about +0.25 V for 1 nm of its oxide (Maeng et al., Applied Physics Letters 96, 082905, 2010).", "limits": "There is no silicon channel, gate metal or fixed charge, and the layer was put at the interface by hand. The potentials have no explicit long-range electrostatics. PET-MAD's energies favour large dipoles more than r²SCAN's do, so it probably exaggerates differences between layers. The slab's free faces can set its gap. The melt's height is fixed by an assumed volume for each oxide, which the added thickness mostly repeats.", "note": "This is one small glass. Its step scatters from glass to glass by 0.6 to 1.2 V, depending on the layer, so only the mean of many is a prediction. A state's shares are as the DFT code divides it among the atoms, and another division would give other shares.", "zero_of_the_shifts": "The blank only adds HfO₂ to HfO₂, which should shift nothing, yet its vacuum step lies 0.26 ± 0.05 V from that of the stack with no layer, for an unknown cause. So the zero of these shifts is unsure by about that much, and those from the blank were mostly more negative than the measured ones. This layer's mean shift is negative from the blank and positive from the stack with no layer, so the calculation doesn't show which way it moves a threshold.", "threshold_shift_of_all_cells_V": {"mean": -0.078, "standard_error": 0.054, "cells": 124, "mean_from_the_stack_with_no_layer": 0.187}, "r2SCAN": {"vacuum_step_hafnia_less_silica_eV": -1.105, "slab_gap_eV": 3.407, "highest_filled_state_shares": {"O": 0.94, "Si": 0.0, "Hf": 0.04, "Ge": 0.0, "Ti": 0.01}, "lowest_empty_state_shares": {"O": 0.19, "Si": 0.01, "Hf": 0.04, "Ge": 0.01, "Ti": 0.75}, "threshold_shift_V": 0.651, "largest_force_left_eV_per_angstrom": 0.11, "dopants": {"Ge": {"effective_coordination_number": 5.32, "oxygen_bond_angstrom": 1.853, "share_of_its_oxygens_on_Si": 0.0, "share_of_its_oxygens_on_Hf": 0.89}, "Ti": {"effective_coordination_number": 4.37, "oxygen_bond_angstrom": 1.87, "share_of_its_oxygens_on_Si": 0.29, "share_of_its_oxygens_on_Hf": 0.62}}, "Si_O_Si_bridges": 42, "oxygens_on_one_Si": 12, "O_O_bonds": 0}, "structure_from_the_learned_potentials": {"cell_angstrom": [10.5, 10.5, 29.0], "elements": "O O Si Si Si O O O Si O O Si O O Si O Si O Si Si O O O O O Si O Si O O O O Si O Si Si O O Si O O O O Si O O O O O O Si O O Si O O O O O O Si O Si O Si Si O O O Si Si O O O O O O O Hf O O Hf O Hf O Hf Hf O Hf O Hf Hf O O Hf O O O Hf O O O O O O Hf O O Hf O O Hf O O Hf O Hf O Hf O Hf Hf Hf O Hf O Hf O O O Hf O O O O O O O O O Hf O O Hf O O Ge Ti O Ti Ge O O O O Ti O O O O Ti Ti O O O Ti O O", "tags": "111000111001100110111010000111100000001000100111101011110011111010111000221111211121221112211211222122211221112111112111122122111212121122111112111111111111111111111111", "positions_angstrom": [[5.89, 0.441, 10.847], [9.289, 10.341, 10.998], [1.069, 6.725, 11.122], [5.177, 0.056, 6.818], [10.236, 8.836, 7.204], [8.065, 0.122, 8.517], [0.48, 7.174, 15.987], [2.56, 9.82, 9.897], [7.876, 3.236, 11.018], [1.141, 4.42, 7.598], [4.697, 5.555, 5.638], [5.264, 3.825, 12.155], [9.157, 2.4, 11.555], [2.021, 5.082, 5.233], [1.091, 3.98, 6.031], [4.772, 8.628, 11.112], [6.234, 9.417, 11.322], [6.965, 6.523, 6.781], [8.771, 9.654, 9.636], [4.677, 3.975, 9.172], [1.381, 6.239, 9.623], [5.476, 10.496, 8.381], [8.156, 6.764, 9.218], [4.266, 1.364, 6.419], [8.49, 2.088, 6.788], [3.159, 6.142, 5.763], [2.283, 10.496, 5.448], [5.913, 1.253, 9.462], [8.533, 4.654, 10.57], [0.49, 1.301, 9.846], [5.168, 4.427, 10.643], [9.384, 10.019, 6.408], [2.674, 8.983, 5.961], [4.204, 9.258, 6.539], [2.622, 1.268, 6.431], [8.585, 3.684, 6.445], [8.774, 4.814, 7.625], [2.877, 6.382, 7.35], [2.031, 0.83, 9.568], [6.706, 0.15, 6.212], [2.934, 7.616, 5.079], [1.292, 8.655, 6.793], [3.187, 10.23, 12.431], [8.154, 0.487, 6.939], [1.854, 2.555, 5.853], [7.438, 8.905, 10.285], [3.152, 4.454, 9.078], [6.783, 9.449, 12.85], [4.144, 0.385, 17.493], [9.471, 7.399, 7.011], [0.311, 0.332, 13.905], [7.084, 4.106, 5.854], [7.565, 6.625, 12.032], [10.145, 1.189, 11.211], [7.16, 2.366, 9.816], [6.921, 7.438, 14.761], [10.009, 3.853, 5.598], [5.543, 4.683, 8.001], [4.694, 2.33, 12.374], [9.961, 6.983, 11.085], [8.514, 6.264, 10.731], [1.062, 1.222, 15.017], [3.206, 9.143, 11.243], [2.164, 1.002, 7.991], [7.944, 6.703, 13.638], [2.068, 5.464, 8.414], [1.623, 9.746, 18.818], [4.801, 2.362, 9.027], [6.89, 3.601, 12.284], [8.352, 6.4, 7.644], [6.032, 5.204, 6.528], [10.206, 9.215, 8.785], [9.359, 3.308, 22.276], [1.853, 10.168, 21.657], [7.102, 7.904, 17.793], [9.411, 1.649, 20.264], [3.88, 4.829, 17.192], [10.338, 5.126, 20.395], [3.296, 8.569, 22.106], [10.227, 7.701, 18.986], [8.354, 5.258, 14.157], [7.914, 9.432, 14.546], [9.938, 8.652, 23.921], [5.872, 3.812, 21.141], [1.884, 1.574, 23.582], [3.065, 1.532, 21.919], [3.42, 8.948, 18.235], [5.066, 5.704, 21.061], [8.169, 2.811, 19.052], [4.113, 3.35, 22.072], [8.67, 1.389, 22.071], [0.463, 0.23, 20.026], [4.45, 1.138, 20.134], [6.794, 4.725, 22.816], [5.918, 10.348, 20.97], [5.123, 2.538, 16.937], [9.75, 7.002, 22.035], [7.196, 7.715, 23.847], [5.921, 6.589, 22.895], [1.741, 1.759, 20.182], [9.864, 10.144, 21.781], [1.488, 3.524, 21.782], [1.965, 8.62, 23.736], [6.812, 1.94, 21.27], [9.575, 3.23, 15.704], [0.61, 6.895, 23.496], [1.707, 6.784, 21.797], [2.5, 5.036, 20.042], [7.785, 9.78, 17.952], [1.134, 4.827, 17.792], [1.876, 4.999, 23.805], [7.745, 3.805, 15.35], [7.523, 9.143, 20.087], [0.696, 0.985, 12.441], [6.225, 7.422, 19.763], [6.821, 1.067, 18.645], [8.704, 5.212, 22.037], [1.732, 4.342, 15.316], [1.001, 3.68, 19.68], [5.196, 9.139, 19.244], [1.238, 6.702, 19.777], [3.007, 5.145, 22.097], [0.496, 3.357, 23.476], [9.004, 9.15, 16.36], [8.366, 8.512, 22.442], [9.88, 1.392, 23.764], [0.795, 7.44, 14.103], [7.739, 4.285, 20.322], [9.651, 10.296, 18.458], [7.363, 10.305, 22.44], [2.456, 5.934, 16.533], [9.9, 5.183, 23.817], [3.846, 1.074, 14.844], [5.38, 8.36, 21.658], [7.42, 6.854, 21.376], [2.102, 9.574, 16.477], [3.926, 6.735, 23.157], [4.292, 10.493, 22.344], [1.824, 2.121, 17.279], [2.106, 7.33, 17.98], [0.292, 8.714, 17.391], [6.614, 2.269, 14.76], [2.997, 8.062, 20.181], [0.672, 10.242, 23.37], [9.184, 7.779, 13.775], [4.431, 7.685, 16.773], [5.027, 1.618, 18.524], [3.07, 1.59, 12.394], [2.21, 3.155, 12.994], [5.474, 1.223, 15.62], [5.542, 4.353, 17.541], [9.212, 0.311, 14.027], [5.94, 5.942, 18.358], [7.388, 3.67, 17.408], [5.392, 3.362, 19.161], [6.055, 6.985, 16.536], [4.375, 4.78, 13.14], [1.222, 5.818, 12.499], [2.093, 7.933, 11.538], [6.668, 10.27, 16.025], [2.539, 4.776, 13.584], [2.482, 0.809, 16.152], [2.82, 1.77, 10.619], [2.612, 6.579, 14.566], [0.929, 9.34, 13.947], [0.636, 3.389, 16.61], [6.168, 5.168, 15.945], [9.991, 3.07, 18.316]]}, "structure_after_r2SCAN": {"cell_angstrom": [10.5, 10.5, 29.0], "elements": "O O Si Si Si O O O Si O O Si O O Si O Si O Si Si O O O O O Si O Si O O O O Si O Si Si O O Si O O O O Si O O O O O O Si O O Si O O O O O O Si O Si O Si Si O O O Si Si O O O O O O O Hf O O Hf O Hf O Hf Hf O Hf O Hf Hf O O Hf O O O Hf O O O O O O Hf O O Hf O O Hf O O Hf O Hf O Hf O Hf Hf Hf O Hf O Hf O O O Hf O O O O O O O O O Hf O O Hf O O Ge Ti O Ti Ge O O O O Ti O O O O Ti Ti O O O Ti O O", "tags": "111000111001100110111010000111100000001000100111101011110011111010111000221111211121221112211211222122211221112111112111122122111212121122111112111111111111111111111111", "positions_angstrom": [[5.879, 0.408, 10.832], [9.304, 10.323, 10.987], [1.073, 6.712, 11.07], [5.177, 0.056, 6.818], [10.236, 8.836, 7.204], [8.065, 0.122, 8.517], [0.599, 7.054, 15.852], [2.556, 9.78, 9.873], [7.931, 3.208, 10.982], [1.141, 4.42, 7.598], [4.697, 5.555, 5.638], [5.337, 3.804, 12.116], [9.205, 2.381, 11.541], [2.021, 5.082, 5.233], [1.091, 3.98, 6.031], [4.777, 8.579, 11.067], [6.232, 9.381, 11.282], [6.965, 6.523, 6.781], [8.773, 9.649, 9.627], [4.678, 3.981, 9.17], [1.36, 6.294, 9.557], [5.476, 10.496, 8.381], [8.145, 6.754, 9.204], [4.266, 1.364, 6.419], [8.49, 2.088, 6.788], [3.159, 6.142, 5.763], [2.283, 10.496, 5.448], [5.914, 1.246, 9.464], [8.594, 4.611, 10.496], [0.499, 1.288, 9.811], [5.211, 4.434, 10.623], [9.384, 10.019, 6.408], [2.674, 8.983, 5.961], [4.204, 9.258, 6.539], [2.622, 1.268, 6.431], [8.585, 3.684, 6.445], [8.774, 4.814, 7.625], [2.877, 6.382, 7.35], [2.035, 0.796, 9.558], [6.706, 0.15, 6.212], [2.934, 7.616, 5.079], [1.292, 8.655, 6.793], [3.229, 10.192, 12.4], [8.154, 0.487, 6.939], [1.854, 2.555, 5.853], [7.444, 8.889, 10.256], [3.151, 4.477, 9.114], [6.799, 9.41, 12.802], [4.308, 0.29, 17.313], [9.471, 7.399, 7.011], [0.4, 0.277, 13.829], [7.084, 4.106, 5.854], [7.584, 6.559, 11.971], [10.175, 1.163, 11.182], [7.185, 2.331, 9.813], [7.044, 7.343, 14.646], [10.009, 3.853, 5.598], [5.543, 4.683, 8.001], [4.781, 2.302, 12.295], [9.969, 6.956, 11.046], [8.54, 6.215, 10.684], [1.202, 1.158, 14.91], [3.219, 9.11, 11.214], [2.164, 1.002, 7.991], [8.064, 6.621, 13.544], [2.068, 5.464, 8.414], [1.828, 9.664, 18.612], [4.822, 2.371, 9.027], [6.963, 3.609, 12.25], [8.352, 6.4, 7.644], [6.032, 5.204, 6.528], [10.206, 9.215, 8.785], [9.568, 3.192, 22.06], [2.062, 10.053, 21.442], [7.27, 7.763, 17.608], [9.639, 1.562, 20.066], [4.059, 4.718, 16.96], [10.543, 5.005, 20.191], [3.505, 8.453, 21.89], [10.419, 7.649, 18.84], [8.574, 5.199, 14.037], [8.029, 9.36, 14.424], [10.147, 8.537, 23.705], [6.086, 3.695, 20.936], [2.093, 1.458, 23.366], [3.274, 1.416, 21.704], [3.614, 8.848, 18.036], [5.283, 5.592, 20.846], [8.373, 2.703, 18.843], [4.322, 3.235, 21.856], [8.88, 1.274, 21.856], [0.664, 0.123, 19.819], [4.652, 1.03, 19.937], [7.004, 4.609, 22.601], [6.12, 10.233, 20.762], [5.328, 2.426, 16.732], [9.959, 6.887, 21.819], [7.406, 7.6, 23.632], [6.13, 6.473, 22.68], [1.95, 1.644, 19.971], [10.073, 10.028, 21.565], [1.698, 3.409, 21.567], [2.174, 8.504, 23.52], [7.032, 1.833, 21.04], [9.746, 3.104, 15.518], [0.82, 6.779, 23.28], [1.916, 6.668, 21.582], [2.713, 4.93, 19.825], [7.951, 9.648, 17.793], [1.317, 4.746, 17.618], [2.086, 4.884, 23.59], [7.931, 3.691, 15.156], [7.719, 9.024, 19.895], [0.761, 0.93, 12.369], [6.401, 7.288, 19.572], [7.007, 0.955, 18.455], [8.913, 5.096, 21.821], [1.863, 4.285, 15.158], [1.218, 3.567, 19.479], [5.414, 9.037, 19.017], [1.419, 6.584, 19.572], [3.217, 5.029, 21.881], [0.705, 3.241, 23.261], [9.146, 9.018, 16.201], [8.576, 8.396, 22.226], [10.089, 1.276, 23.548], [0.883, 7.374, 13.982], [7.944, 4.176, 20.1], [9.829, 10.213, 18.259], [7.573, 10.19, 22.224], [2.634, 5.855, 16.362], [10.109, 5.067, 23.601], [3.986, 1.011, 14.682], [5.59, 8.244, 21.443], [7.629, 6.747, 21.165], [2.278, 9.474, 16.272], [4.135, 6.62, 22.942], [4.501, 10.377, 22.128], [2.058, 2.078, 17.117], [2.265, 7.254, 17.789], [0.466, 8.628, 17.214], [6.809, 2.134, 14.567], [3.223, 7.956, 19.965], [0.881, 10.126, 23.154], [9.28, 7.726, 13.634], [4.577, 7.561, 16.593], [5.225, 1.506, 18.326], [3.15, 1.56, 12.344], [2.284, 3.118, 12.875], [5.648, 1.118, 15.416], [5.718, 4.227, 17.33], [9.303, 0.28, 13.97], [6.107, 5.806, 18.168], [7.588, 3.55, 17.204], [5.575, 3.252, 18.956], [6.203, 6.846, 16.381], [4.476, 4.744, 13.126], [1.256, 5.748, 12.391], [2.089, 7.913, 11.527], [6.804, 10.165, 15.9], [2.626, 4.743, 13.456], [2.655, 0.723, 16.001], [2.86, 1.732, 10.577], [2.718, 6.532, 14.401], [0.979, 9.277, 13.875], [0.801, 3.292, 16.446], [6.352, 5.038, 15.744], [10.194, 2.976, 18.115]]}, "run_times": ["melt and quench of 2 cells with the learned potential PET-MAD, 64 runs (168 atoms): 2,078 to 5,121 s each on 4 vCPUs (AMD EPYC, Intel Xeon).", "r²SCAN relaxation, 128 runs (168 atoms): 101 to 669 s each on 16 vCPUs (AMD EPYC, Intel Xeon).", "HSE06 single point, 4 runs (168 atoms): 376 to 597 s each on 16 vCPUs (AMD EPYC)."]}